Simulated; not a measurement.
{"formula": "Cu10Mn2Sb4S13", "space_group": "I-42m", "property": "altermagnetism and spin splitting", "method": {"name": "r²SCAN", "program": "dft", "known_error": "Its classing of a given order agreed with a second analysis for all 137 antiferromagnets in our tests, and r²SCAN overstated the largest splitting by 40% in the one metal that we set against photoemission (Yang et al., arXiv:2405.12575)."}, "notes": ["The remaining notes are on the crystal's structure and ground state.", "r²SCAN can choose the wrong magnetic order, or give one to a crystal that really has none."], "caution": "The crystal's structure or ground state is in some doubt; see the notes after the results.", "values": {"is_altermagnet": true, "largest_spin_moment_within_a_sphere_μB": 4.05, "wave_type": "d", "mean_splitting_in_the_top_1_eV_of_filled_states_eV": 0.015, "mean_splitting_in_the_bottom_1_eV_of_empty_states_eV": 0.052, "largest_splitting_in_those_filled_states_eV": 0.096, "is_clearly_below_other_sorts_of_order": true, "best_other_order_less_best_altermagnet_meV_per_magnetic_atom": 8.2}, "structure": {"cell": {"a": 10.282, "c": 10.609}, "sites": [["Cu", "4d", 0, 0.5, 0.25], ["Cu", "8f", 0.2226, 0, 0], ["Cu", "8g", 0.2558, 0, 0.5], ["Mn", "4e", 0, 0, 0.2252], ["Sb", "8i", 0.228, 0.228, 0.2394], ["S", "2a", 0, 0, 0], ["S", "8i", 0.1218, 0.1218, 0.6281], ["S", "16j", 0.1125, 0.3642, 0.8836]], "relaxed_in": "r²SCAN", "starting_structure": "a calculated one from the Materials Project"}, "ground_state": {"method": "r²SCAN", "program": "dft", "energy_above_hull_meV_per_atom": 47, "magnetic_order": "antiferromagnetic"}, "notes_on_the_results": {"notes": ["In the calculated order, spins are opposed in all of the Mn–Mn pairs at 4.78 Å and in all at 5.83 Å. The real crystal's pattern can be another.", "It is an altermagnet, of d-wave type. No translation or inversion takes one spin's atoms to the other's, but a fourfold rotoinversion does. So the two spins' bands are split, with a sign that changes across two surfaces through Γ. Of the orders that were searched, the best that isn't an altermagnet lies 8.2 meV per Mn higher. That compares the best order of each sort on the structure and k-points of the search's rougher runs, and so leaves out what each gains by relaxing. An order that alternates from cell to cell is no altermagnet. For each of the 3 distinct ways to double the cell, the one that is most like this order was also run, with no atom moved from this order's own relaxed structure. The lowest of those, which alternates across the (101) planes, lies 8.5 meV per Mn higher. The energy that is given for the best other order counts the lowest of the doubled cells too.", "The splittings leave out spin–orbit coupling, and are between each band and the same band of the other spin at its k-point. A mean splitting is over a mesh of 251 k-points that is skewed to keep off the planes where symmetry allows no splitting. The largest splitting found in the top 1 eV of the filled states is 0.096 eV, between −0.70 and −0.60 eV from the valence top, at a point near k = (0.25, 0.25, 0). Bands are paired in order of energy, which understates a splitting where they cross. Here k is in the reciprocal axes of the conventional cell.", "The remaining notes are on the crystal's structure and ground state.", "Without a U, the gap in r²SCAN of a compound with moments on an open d shell can be several times too narrow."]}, "run_times": {"this_property": ["r²SCAN single point with band energies (29 atoms, 72 k-points, bands at 125 k-points, spin-polarised): 3.3 min on 16 vCPUs (AMD EPYC).", "r²SCAN single point, 4 runs (spin-polarised): from 36 s (29 atoms, 32 k-points) to 61 s (58 atoms, 16 k-points) on 16 vCPUs, summing to 3.2 min.", "Together these used 1.7 vCPU-hours."]}}